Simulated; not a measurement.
{"formula": "TbCuSb2", "space_group": "P4/nmm", "property": "Bader charges", "method": {"name": "r²SCAN, with Bader's analysis of the density", "program": "our DFT code", "known_error": "In our tests on ten compounds of lanthanides with 4f in the core, our DFT code's charge on the lanthanide was 0.03 to 0.08 e higher than VASP's, and no other element's differed by more."}, "notes": ["Sites are numbered by element in the order of the structure's list, and are given only where an element's atoms differ by 0.05 e or more.", "A Bader charge is not an oxidation state: in a salt it's usually smaller, and in an alloy it also counts how the atoms share the space.", "Our own script averages the atoms' charges, and gives any maximum of the density on a bond between two like atoms of a non-metal or metalloid to those atoms.", "Electrons between the atoms, as in an electride, count as an atom's unless the density has a maximum there.", "The values leave out spin–orbit coupling.", "The remaining notes are on the crystal's structure and ground state.", "Tb is calculated as trivalent, with its 4f electrons held in the core, so their moment and levels are left out. Its PAW file is pslibrary's, regenerated with an added f projector that was set by agreement with VASP.", "The ground state's values with spin–orbit coupling are our DFT code's without it, plus the changes that VASP finds in r²SCAN, since our DFT code can't add it with our PAW files that hold 4f electrons in the core."], "values": {"mean_charges_e": {"Tb": 1.57, "Cu": -0.1, "Sb": -0.74}, "charges_of_unlike_sites_e": {"Sb1": -0.57, "Sb2": -0.9}, "mean_basin_volumes_Å3": {"Tb": 17.9, "Cu": 14.9, "Sb": 29.3}}, "structure": {"origin_choice": 2, "cell": {"a": 4.26, "c": 10.07}, "sites": [["Tb", "2c", 0.25, 0.25, 0.2516], ["Cu", "2a", 0.75, 0.25, 0], ["Sb", "2b", 0.75, 0.25, 0.5], ["Sb", "2c", 0.25, 0.25, 0.8427]], "relaxed_in": "r²SCAN", "starting_structure": "a calculated one from the Materials Project"}, "ground_state": {"method": "r²SCAN", "program": "our DFT code", "energy_above_hull_meV_per_atom": 0, "magnetic_order_without_4f_moments": "none"}, "run_times": {"this_property": ["Our DFT code, r²SCAN single point with Bader charges (8 atoms, 486 k-points): 19 s on 4 vCPUs (AMD EPYC)."]}}